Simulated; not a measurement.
{"formula": "Sr2Pd3AuAl4", "space_group": "P-4m2", "property": "optical response and colour of a metal", "method": {"name": "r²SCAN", "program": "dft", "known_error": "In our tests on 21 metals, its reflectance near 633 nm missed the measured one by 4 percentage points in the median, but by 19 to 28 in copper, TiN and AuAl₂, and in an earlier test by 38 in VN."}, "notes": ["The spectrum is that of independent particles, without local fields or spin–orbit coupling. The free electrons' damping isn't calculated, but taken as 0.1 eV. The transitions between bands are smeared by 0.1 eV, and their lifetimes, which would smooth peaks and dips, are left out.", "A reflectance is a flat surface's at normal incidence, and the colour is that of its mirror reflection in daylight. They and ε are means over polarisations. The film is free-standing and has that mean ε, and the sunlight is AM1.5G. The sphere is far smaller than the wavelength, and a value for a range is a mean over photon energy.", "The lowest plasmon is taken as the first energy at which ε₁ rises through zero with an ε₂ under 2, or under 5 if that zero is sharp. The strongest peak of energy loss can lie far higher. Over 8 eV ε₁ often grazes zero, so the plasmon can be many eV wide, and another zero could have counted. Its energy hasn't been tested against measurement."], "structure": {"cell": {"a": 4.484, "c": 10.145}, "sites": [["Sr", "2g", 0, 0.5, 0.2463], ["Pd", "1a", 0, 0, 0], ["Pd", "2g", 0, 0.5, 0.6248], ["Au", "1b", 0.5, 0.5, 0], ["Al", "1c", 0.5, 0.5, 0.5], ["Al", "1d", 0, 0, 0.5], ["Al", "2g", 0, 0.5, 0.8771]], "relaxed_in": "r²SCAN", "starting_structure": "a calculated one from the Alexandria database"}, "values": {"unscreened_plasma_energy_of_free_electrons_eV": 4.79, "least_unscreened_plasma_energy_over_polarisations_eV": 3.81, "polarisation_of_plasmon_and_onset": "across c", "lowest_plasmon_eV": 11.23, "interband_onset_eV": null, "reflectance_percent": {"450 nm": 65, "550 nm": 73, "633 nm": 73, "650 nm": 73}, "permittivity_at_633_nm": {"ε1": -14, "ε2": 12}, "interband_ε2": {"0.5 eV": 110, "0.75 eV": 59, "1 eV": 34, "1.25 eV": 24, "1.5 eV": 18, "2 eV": 11, "3 eV": 4.0, "5 eV": 4.3}, "plasmonic_quality_−ε1/ε2_at_633_nm": 1.1, "colour_CIELAB": {"L*": 88, "a*": -2, "b*": 7, "C*": 7}, "sunlight_absorbed_by_an_opaque_piece_percent": 26, "daylight_through_a_10_nm_film_percent": 38, "width_of_hyperbolic_range_eV": 0.0, "absorption_of_a_small_sphere_in_water_um2_per_um3": {"400 to 700 nm": 34, "700 to 1350 nm": 3.8}, "mean_interband_ε2_from_800_to_2500_nm": 43}, "ground_state": {"method": "r²SCAN", "program": "dft", "energy_above_hull_meV_per_atom": 66, "magnetic_order": "none"}, "notes_on_the_results": {"notes": ["The free electrons' plasma energy is 4.79 eV (5.2 across c and 3.8 along c). The plasmon is given for light polarised across c, where the crystal conducts best. That polarisation's ε₁ first rises through zero at 4.86 eV, but with an ε₂ of 4.1 that is too damped to count as a plasmon. With such a loss a zero counts only if its width is under a fifth of its energy, and this one's width is more than that energy. The lowest zero that is sharp, or has little loss, is the plasmon at 11.23 eV.", "For light polarised across c, the ε₂ of the transitions between bands is already over 1 at 0.3 eV, the lowest energy that is looked at, so no onset is given. A clear window, in which it stays under 1 just above the plasmon, is looked for only where the plasmon lies under 5 eV.", "At 633 nm, depending on the polarisation, it reflects 71% across c and 78% along c, a contrast of 6 points by the unrounded values.", "Between 0.5 and 5 eV, a small sphere of it in water absorbs with its most prominent peak at 3.92 eV, where its cross-section for each volume is 79 μm² per μm³ and ε is −1.7 + 4.0i for the polarisation that absorbs most. The sphere's plasmon needs ε₁ near −3.5 and a small ε₂.", "From 4.10 eV to 4.86 eV, ε₁ is negative for one polarisation and positive for another, and that is the widest of several such stretches. But to count as hyperbolic it has to be larger in size than ε₂ in both, and no such range is 0.05 eV wide. Within that stretch it comes nearest at 4.28 eV, where ε is −0.51 + 3.9i across c and 0.54 + 3.9i along c."]}, "run_times": {"this_property": ["r²SCAN single point with independent-particle optics (10 atoms, 294 k-points, 147-point k-mesh for the optics, 141 bands, k·p interpolation between the k-points): 96 s on 4 vCPUs (AMD EPYC)."]}}